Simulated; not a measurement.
{"formula": "RbAg2SbS4", "space_group": "P3_221", "property": "relaxed structure and ground state", "method": {"name": "PBEsol", "program": "VASP 6.6.1", "in_general": "The crystal is relaxed with density functional theory in VASP, a plane-wave PAW code, using PBEsol, a GGA functional, with spin. DFT starts from a learned potential's guess (PET-MAD or PET-OMat) where that lies near the starting structure, and from the starting structure too where the guess goes far. A few collinear magnetic orders are tried wherever a moment survives, and the relaxation keeps the starting symmetry unless such an order lowers it. All this is at 0 K, for perfectly ordered crystals, without zero-point energy, spin–orbit coupling, a Hubbard U or long-range dispersion forces. VASP gives the energies, forces and stresses, and our own optimiser moves the atoms and the cell, with the stress corrected for the finite cutoff."}, "values": {"volume_Å3_per_atom": 25.97, "density_g_per_cm3": 4.41, "formation_energy_eV_per_atom": -0.378, "band_gap_eV": 0.52, "least_direct_gap_eV": 0.6, "magnetic_order": "none"}, "structure": {"cell": {"a": 6.595, "c": 16.548}, "sites": [["Rb", "3a", 0.4436, 0, "2/3"], ["Ag", "6c", 0.0872, 0.4104, 0.5744], ["Sb", "3b", 0.283, 0, "1/6"], ["S", "6c", 0.0251, 0.5092, 0.9482], ["S", "6c", 0.0982, 0.7633, 0.505]], "relaxed_in": "PBEsol", "starting_structure": "a measured one from the Crystallography Open Database", "before_relaxation": {"space_group": "P3_221", "cell": {"a": 6.63, "c": 16.7}, "sites": [["Rb", "3a", 0.443, 0, "2/3"], ["Ag", "6c", 0.0979, 0.3807, 0.5705], ["Sb", "3b", 0.2782, 0, "1/6"], ["S", "6c", 0.0198, 0.4934, 0.9467], ["S", "6c", 0.0924, 0.7598, 0.5079]]}}, "measured": ["Measured at an unlisted temperature: a = 6.630 Å and c = 16.700 Å (Schimek et al., Journal of Solid State Chemistry, 1996; COD 1509707). The relaxed volume is 1.9% smaller. In the measured cell, the relaxed fractional coordinates put every atom within 0.25 Å of its measured place."], "notes_on_the_results": {"notes": ["Relaxed RbAg₂SbS₄: space group P3_221, 24 atoms in the primitive cell, 25.97 Å³ per atom, 4.41 g/cm³", "Neighbours: Rb has 8 S at 3.35 to 3.47 Å. Ag has 4 S (2 at 2.48, 1 at 2.56 and 1 at 2.61 Å) [AgS₄, with angles of 94 to 137°]. Sb has 4 S (2 at 2.37 and 2 at 2.38 Å) [SbS₄ tetrahedron]. S1 has 1 Sb at 2.37 Å, 2 Ag at 2.48 and 2.61 Å and 2 Rb at 3.37 and 3.47 Å. S2 has 1 Sb at 2.38 Å, 2 Ag at 2.48 and 2.56 Å and 2 Rb at 3.35 and 3.40 Å. The shortest Rb–Ag distance is 3.72 Å and Ag–Sb 3.80 Å.", "DFT ends in this structure both from the starting structure and from a learned potential's guess.", "Formation energy: −0.378 eV per atom, from bcc Rb (space group Im-3m), fcc Ag (space group Fm-3m), rhombohedral Sb (space group R-3m) and orthorhombic S₈ (space group Fddd).", "Magnetism: no moments survive from a start with parallel spins.", "Band gap (PBEsol): 0.52 eV, indirect, from A to Γ. At their nearest, the two edges' k-points lie 0.19 Å⁻¹ apart. The least direct gap is 0.60 eV, at Γ."]}, "run_times": {"this_calculation": ["VASP, PBEsol single point, 5 runs (24 atoms): from 80 s (9 k-points, spin-polarised, light settings) to 9.4 min (72 k-points) on 32 vCPUs, summing to 18 min.", "The learned potential PET-OMat, finite-difference Hessian to precondition DFT's relaxation, 2 runs (24 atoms): 14 to 15 s each on 4 vCPUs (AMD EPYC).", "VASP, PBEsol relaxation, 2 runs (24 atoms): 7.8 min (9 k-points, 8 steps) and 14 min (36 k-points, 5 steps) on 32 vCPUs.", "VASP, PBEsol single point with band energies (24 atoms, 50 k-points, bands at 71 k-points): 21 min on 32 vCPUs (AMD EPYC).", "Together these used 33 vCPU-hours."]}}